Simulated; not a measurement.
{"formula": "CoVO3", "space_group": "P-1", "property": "effective masses", "method": {"name": "r²SCAN+U without spin–orbit coupling or phonons, as the bare bands' conductivity masses, averaged over each edge's carriers at 300 K", "program": "The DFT code and BoltzTraP2 26.3.1"}, "notes": ["A carrier's mass is the harmonic mean over directions.", "The distance to the next band is the least at one k-point, among the states within 0.1 eV of the edge.", "The moments are held in their order, which a real crystal may have lost at 300 K. Another order, even of nearly the same energy, can halve or double a heavy mass.", "Values are capped at 50 mₑ. A heavier mass is only rough, and the interpolation's noise can make it far too light.", "These masses can depend strongly on the U, and with the same U two codes differed by a quarter in one of our tests. Real carriers in such a crystal may hop as small polarons, which are left out.", "The remaining notes are on the crystal's structure and ground state.", "In our tests on oxides, the gap in r²SCAN with a U missed measured ones by 0.5 eV on average, and was about as often too wide as too narrow.", "r²SCAN+U can choose the wrong magnetic order, or give one to a crystal that really has none."], "caution": "Some of these results are doubtful; see the notes after them.", "values": {"electron_mass_mₑ": 9.4, "electron_masses_by_direction_mₑ": {"at 13° from b": 5.0, "at 18° from [10−1]": 12, "at 20° from [1−11]": 28}, "electron_density_of_states_mass_mₑ": 14, "effective_density_of_conduction_states_at_300_K_per_cm3": 1.4e+21, "distance_to_the_next_conduction_band_of_its_spin_eV": 0.04, "hole_mass_mₑ": 17, "hole_masses_by_direction_mₑ": {"at 17° from [1−11]": 9.6, "at 17° from b": 20, "at 15° from [10−1]": "over 50"}, "hole_density_of_states_mass_mₑ": 20, "effective_density_of_valence_states_at_300_K_per_cm3": 2.2e+21, "distance_to_the_next_valence_band_of_its_spin_eV": 0.1}, "structure": {"cell": {"a": 4.921, "b": 5.04, "c": 5.415, "alpha": 62.44, "beta": 89.76, "gamma": 61.57}, "sites": [["Co", "2i", 0.1501, 0.2126, 0.4295], ["V", "2i", 0.3553, 0.7841, 0.0524], ["O", "2i", 0.0738, 0.7111, 0.2341], ["O", "2i", 0.2696, 0.6685, 0.7652], ["O", "2i", 0.4648, 0.9857, 0.2386]], "relaxed_in": "r²SCAN+U (U = 2.3 eV on Co and 1 eV on V)", "starting_structure": "a calculated one from the Materials Project"}, "ground_state": {"method": "r²SCAN+U", "program": "dft", "energy_above_hull_meV_per_atom": 15, "magnetic_order": "antiferromagnetic"}, "notes_on_the_results": {"notes": ["Holes: 9.60 mₑ at 17° from [1−11], 20.0 at 17° from b and 56 at 15° from [10−1], with a harmonic mean of 17.4. Their density-of-states mass, with all bands and valleys, is 20.0 mₑ. At the edge's own wavevector, the next band of its spin lies 0.20 eV lower. Among the states within 0.1 eV of the edge, that vertical distance falls to about 0.10 eV.", "The gap of these bands, 1.35 eV, is well under HSE06's, 2.74, but HSE06 can overstate the gaps of such compounds, so either may be the nearer.", "The magnetic cell is twice as large as the crystal's primitive cell. That folds the bands, so the next band can be the same one, brought from another wavevector.", "The remaining notes are on the crystal's structure and ground state.", "The crystal's relaxation began in space group P1 with 10 atoms in the primitive cell, and ended within 0.03 Å of the higher symmetry of space group P-1."], "on_the_method": {"known_error": "We have no test on magnets or on bands as narrow as its electrons' and holes', whose masses depend strongly on the functional and the U, and whose real carriers often hop as small polarons."}}, "run_times": {"this_property": ["r²SCAN+U single point with band energies, 6 runs (20 atoms, 224 k-points, spin-polarised): from 24 s (bands at 2 k-points) to 60 s (bands at 320 k-points) on 16 vCPUs (AMD EPYC), summing to 4.4 min.", "BoltzTraP2, band interpolation and Boltzmann transport (20 atoms, 12 bands, 437 irreducible k-points): 12 s on 4 vCPUs (Intel Xeon).", "Together these used 71 vCPU-minutes."]}}